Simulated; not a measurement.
{"formula": "Tl2VBr5Cl", "space_group": "I4mm", "property": "band gap", "method": {"name": "HSE06, without phonons or spin–orbit coupling, but for the values that name the coupling", "program": "dft", "known_error": "In our tests on 44 magnetic insulators of 3d metals, HSE06 missed the measured gap, mostly an edge of absorption, by 0.7 eV on average, and was usually too wide."}, "notes": ["Whether the gap is direct is judged in the zone of the magnetic cell, which is twice as large as the crystal's primitive cell and folds its bands.", "HSE06 can hold up moments and open a false gap in a compound that is really a metal, as many with one d electron or a mixed valence are.", "That is with the moments along c, and is only an estimate, since a magnet's band edges may be other states in the two methods.", "The remaining notes are on the crystal's structure and ground state.", "r²SCAN+U+rVV10 can choose the wrong magnetic order, or give one to a crystal that really has none.", "A U can give moments to a compound with one d electron that really has none, as it does the metal SrVO₃, and VO₂, whose ions really pair."], "caution": "The crystal's structure or ground state is in some doubt; see the notes after the results.", "structure": {"cell": {"a": 7.41, "c": 9.347}, "sites": [["Tl", "4b", 0, 0.5, 0], ["V", "2a", 0, 0, 0.2532], ["Br", "2a", 0, 0, 0.9959], ["Br", "8c", 0.2397, 0.2397, 0.25], ["Cl", "2a", 0, 0, 0.493]], "relaxed_in": "r²SCAN+U+rVV10 (U = 1 eV on V)", "starting_structure": "a calculated one from the Alexandria database"}, "values": {"band_gap_eV": 1.55, "gap_type": "indirect, but nearly direct", "least_direct_gap_eV": 1.57, "band_gap_with_spin_orbit_eV": 1.52, "sizes_of_the_largest_moments_within_atomic_spheres_μB": {"V": 0.97}}, "ground_state": {"method": "r²SCAN+U+rVV10", "program": "dft", "energy_above_hull_meV_per_atom": 23, "band_gap_eV": 0.72, "band_gap_with_spin_orbit_eV": 0.69, "magnetic_order": "antiferromagnetic", "kind_of_order_is_decided_in_this_method": false}, "notes_on_the_results": {"notes": ["The gap with spin–orbit coupling is HSE06's, less the 0.03 eV that the coupling takes from the gap in r²SCAN+U+rVV10 on this structure.", "The remaining notes are on the crystal's structure and ground state.", "The magnetic order is undecided, since the lowest states are too close to rank with confidence. The spins lie 7.0 Å or more apart and hardly couple, so they would be paramagnetic at all but the lowest temperatures.", "The gap depends on the order: in r²SCAN+U+rVV10 and on the same k-points, another state, with a net moment of 1.0 μB per formula unit, has a gap that is 0.14 eV narrower."]}, "run_times": {"this_property": ["HSE06 single point with band energies (18 atoms, 16 k-points, bands at 3 k-points, spin-polarised): 77 s on 16 vCPUs (Intel Xeon)."]}}